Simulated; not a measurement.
{"formula": "TiCrP", "space_group": "Pnma", "property": "orbital make-up of the electronic states", "method": {"name": "r²SCAN, with Löwdin's projections of the states", "program": "our DFT code", "known_error": "In our tests on 61 crystals, our DFT code and VASP agreed within 0.05 eV on a centre and 1 point on a share nine times in ten, but another choice of orbitals often changes a share by 10 to 60% of itself, and typically moves a centre by 0.1 eV, or by 0.3 for an early metal's d and 0.7 for a metal's p."}, "notes": ["Our DFT code projects the states on free atoms' orbitals, made orthogonal by Löwdin's method, and our own script averages over energy, so counts and shares are approximate.", "A shell's centre is the mean energy of the middle 80% of its filled states, over all its element's atoms, and its marks are the means around their 10% and 90% points. Its count includes its share of the bonds, so a formally empty shell has one too.", "Energies are from the Fermi level, and states are counted down to −17 eV. A shell may have gaps between its marks, so its centre is a mean and needn't be a level. Weight in a distant band can pull a mark far out, and the centre too.", "Densities of states are of both spins, and are converged to about 5%, except beside narrow peaks and in dips. Those at the Fermi level are averaged over about 0.1 eV, so beside a steep edge they take in its tail.", "The rest of the states lies in shells that aren't named, such as most elements' outer s, or in no orbital, as between the atoms. Most metals' empty p shells aren't projected on, so their neighbours' counts and shares take in part of that weight.", "The remaining notes are on the crystal's structure and ground state.", "r²SCAN can give a metal moments that are too large, or that the real one lacks, and can choose the wrong order."], "structure": {"cell": {"a": 6.114, "b": 3.569, "c": 7.34}, "sites": [["Ti", "4c", 0.034, 0.25, 0.1725], ["Cr", "4c", 0.1369, 0.25, 0.5547], ["P", "4c", 0.2575, 0.25, 0.862]], "relaxed_in": "r²SCAN", "starting_structure": "a calculated one from the Open Quantum Materials Database"}, "values": {"filled_shells": {"Ti 3d": {"electrons_per_atom": 3.0, "centre_eV": -2.31, "lower_mark_eV": -6.2, "upper_mark_eV": -0.5}, "Cr 3d": {"electrons_per_atom": 5.2, "centre_eV": -2.47, "lower_mark_eV": -5.5, "upper_mark_eV": -0.8}, "P 3p": {"electrons_per_atom": 3.8, "centre_eV": -5.01, "lower_mark_eV": -6.6, "upper_mark_eV": -2.9}}, "states_at_the_fermi_level_per_eV_per_atom": 0.27, "mean_states_per_eV_per_atom_in_ranges_from_the_fermi_level": {"−1.5 to 0 eV": 0.62, "−0.3 to 0 eV": 0.32, "0 to 0.3 eV": 0.67, "0 to 1.5 eV": 0.87}, "shares_at_the_fermi_level_percent": {"Cr 3d": 44, "Ti 3d": 44, "P 3p": 5, "the rest": 7}, "states_at_the_fermi_level_per_eV_per_atom_of_its_element": {"Ti 3d": 0.36, "Cr 3d": 0.36, "P 3p": 0.038}}, "ground_state": {"method": "r²SCAN", "program": "our DFT code", "energy_above_hull_meV_per_atom": 0, "magnetic_order": "antiferromagnetic"}, "notes_on_the_results": {"notes": ["Within 1.5 eV of the Fermi level the density of states, per eV and atom and averaged over about 0.1 eV, is highest (1.19) at +1.30 eV. Within 1.5 eV of the Fermi level it is lowest (0.24) at −0.05 eV."]}, "run_times": {"this_property": ["Our DFT code, r²SCAN single point with density of states (12 atoms, 300 k-points, 1,782-point k-mesh for the density of states, spin-polarised): 3.0 min on 16 vCPUs (Intel Xeon)."]}}